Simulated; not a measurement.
{"formula": "PbTaSe2", "space_group": "P-6m2", "property": "the elastic constants, and the bulk, shear and Young's moduli, in a hybrid", "method": {"name": "small strains in a hybrid, starting from the crystal as relaxed in r²SCANh", "program": "dft", "run_in": "r²SCANh", "in_general": "The crystal is strained slightly along each independent direction, in the hybrid that relaxed it and its own magnetic order. Each cell's atoms are relaxed on a coarse k-mesh, and r²SCAN's change of stress on a fine one corrects for that, except in a magnetic or correlated insulator, or where a strain nearly closes r²SCAN's gap. The moduli are Hill's means at 0 K. The DFT code relaxes the crystal and each strained cell's atoms, and gives the stresses. Our own scripts combine them and fit the constants.", "caveats": ["Those differ slightly, which adds to the error of any difference between the runs, and can by itself fail a check."]}, "caution": "Some of these results are doubtful; see the notes after them.", "values": {"bulk_modulus_in_GPa": 68, "shear_modulus_in_GPa": 25, "Young's_modulus_in_GPa": 67}, "structure": {"cell": {"a": 3.456, "c": 9.402}, "sites": [["Pb", "1a", 0, 0, 0], ["Ta", "1d", "1/3", "2/3", 0.5], ["Se", "2g", 0, 0, 0.3248]], "relaxed_in": "r²SCANh", "starting_structure": "a measured one from the Crystallography Open Database"}, "notes_on_the_results": {"notes": ["The DFT code strained the relaxed crystal in r²SCANh. Its largest moment is 0.09 μB. Its stresses are corrected for a coarse k-mesh by runs of r²SCAN. r²SCAN has next to no gap there, so a second coarse mesh checks that correction. With unscreened exchange a metal's shear constants may be further off.", "Elastic constants in GPa (atoms relaxed under strains of about 2%, x along a and y in the plane of a and b): C₁₁ = 142, C₁₂ = 41.7, C₁₃ = 22.7, C₃₃ = 157, C₄₄ = 6.4.", "A polycrystal, by Hill's mean: bulk modulus 68.4 GPa, shear modulus 24.9 GPa, Young's modulus 66.6 GPa, Poisson's ratio 0.34. The crystal is so anisotropic that the mean is only a rough guide, since Reuss's and Voigt's bounds put the shear modulus between 13.5 and 36.2 GPa.", "With 400 k-points on the coarse mesh in place of 324, the bulk and shear moduli are 67.7 and 25.1 GPa, and single strains' stiffnesses move by up to 4%.", "Held at r²SCANh's lattice and not its own, and with its atoms relaxed, r²SCAN gives a bulk modulus of 67.9 GPa and a shear modulus of 23.8 GPa."], "on_the_method": {"caveats": ["The DFT code strained the relaxed crystal in r²SCANh. Its largest moment is 0.09 μB. Its stresses are corrected for a coarse k-mesh by runs of r²SCAN.", "r²SCAN has next to no gap there, so a second coarse mesh checks that correction. With unscreened exchange a metal's shear constants may be further off.", "With 400 k-points on the coarse mesh in place of 324, the bulk and shear moduli are 67.7 and 25.1 GPa, and single strains' stiffnesses move by up to 4%."]}}, "run_times": {"this_calculation": ["r²SCAN relaxation in a fixed cell for the elastic constants, 10 runs (4 atoms, 3,528 k-points, spin-polarised): from 57 s (4 steps) to 12 min (5 steps) on 16 vCPUs, summing to 41 min.", "r²SCANh relaxation in a fixed cell for the elastic constants, 10 runs (4 atoms, 324 k-points, spin-polarised, 3 steps): 2.7 to 13 min each on 16 vCPUs, summing to 66 min.", "r²SCAN single point for the elastic constants, 9 runs (4 atoms): from 11 s (324 k-points) to 21 s (400 k-points) on 4 vCPUs (AMD EPYC), summing to 2.2 min.", "r²SCAN single point for the elastic constants, 3 runs (4 atoms, 3,528 k-points): 26 to 28 s each on 4 vCPUs (AMD EPYC), summing to 81 s.", "r²SCAN single point for the elastic constants, 2 runs (4 atoms, 3,528 k-points): 18 to 24 s each on 16 vCPUs (AMD EPYC).", "r²SCANh single point for the elastic constants, 4 runs (4 atoms, 400 k-points): 34 to 91 s each on 16 vCPUs (AMD EPYC), summing to 3.9 min.", "Together these used 30 vCPU-hours."]}}